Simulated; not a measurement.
{"formula": "Pd3Tl2S2", "space_group": "R-3m", "property": "optical response and colour of a metal", "method": {"name": "r²SCAN", "program": "dft", "known_error": "In our tests on 21 metals, its reflectance near 633 nm missed the measured one by 4 percentage points in the median, but by 19 to 28 in copper, TiN and AuAl₂, and in an earlier test by 38 in VN."}, "notes": ["The spectrum is that of independent particles, without local fields or spin–orbit coupling. The free electrons' damping isn't calculated, but taken as 0.1 eV. The transitions between bands are smeared by 0.1 eV, and their lifetimes, which would smooth peaks and dips, are left out.", "A reflectance is a flat surface's at normal incidence, and the colour is that of its mirror reflection in daylight. They and ε are means over polarisations. The film is free-standing and has that mean ε, and the sunlight is AM1.5G. The sphere is far smaller than the wavelength, and a value for a range is a mean over photon energy. The dip is the lowest clear local minimum from 390 to 750 nm, and its place is only rough.", "The lowest plasmon is taken as the first energy at which ε₁ rises through zero with an ε₂ under 2, or under 5 if that zero is sharp. The strongest peak of energy loss can lie far higher. Over 8 eV ε₁ often grazes zero, so the plasmon can be many eV wide, and another zero could have counted. Its energy hasn't been tested against measurement."], "structure": {"cell": {"a": 5.887, "c": 14.14}, "sites": [["Pd", "9d", 0.5, 0, 0.5], ["Tl", "3a", 0, 0, 0], ["Tl", "3b", 0, 0, 0.5], ["S", "6c", 0, 0, 0.2802]], "relaxed_in": "r²SCAN", "starting_structure": "a calculated one from the Materials Project"}, "values": {"unscreened_plasma_energy_of_free_electrons_eV": 2.88, "least_unscreened_plasma_energy_over_polarisations_eV": 2.74, "polarisation_of_plasmon_and_onset": "none, as they are those of the mean ε", "lowest_plasmon_eV": 17.22, "interband_onset_eV": null, "reflectance_percent": {"450 nm": 39, "550 nm": 36, "633 nm": 46, "650 nm": 47}, "permittivity_at_633_nm": {"ε1": -1.3, "ε2": 10}, "dip_in_reflectance": {"wavelength_nm": 410, "reflectance_percent": 32}, "interband_ε2": {"0.5 eV": 52, "0.75 eV": 27, "1 eV": 22, "1.25 eV": 21, "1.5 eV": 16, "2 eV": 9.4, "3 eV": 7.2, "5 eV": 5.2}, "plasmonic_quality_−ε1/ε2_at_633_nm": 0.13, "colour_CIELAB": {"L*": 68, "a*": 9, "b*": 1, "C*": 9}, "sunlight_absorbed_by_an_opaque_piece_percent": 50, "daylight_through_a_10_nm_film_percent": 47, "width_of_hyperbolic_range_eV": 0.0, "absorption_of_a_small_sphere_in_water_um2_per_um3": {"400 to 700 nm": 21, "700 to 1350 nm": 8.2}, "mean_interband_ε2_from_800_to_2500_nm": 25}, "ground_state": {"method": "r²SCAN", "program": "dft", "energy_above_hull_meV_per_atom": 0, "magnetic_order": "none"}, "notes_on_the_results": {"notes": ["The DFT code found the electrons' ground state again for the spectrum, with its own PAW datasets, at the structure that an earlier build had relaxed. The spectrum's ε₁ includes, at each photon energy, the part from the empty bands above those that are summed, and from the atoms' cores where their datasets allow that.", "The free electrons' plasma energy is 2.88 eV (3.0 across c and 2.7 along c). The mean ε₁ first rises through zero at 2.13 eV, but with an ε₂ of 8.1 that is too damped to count as a plasmon. The lowest zero that is sharp, or has little loss, is the plasmon at 17.22 eV.", "Up to 8 eV, the mean ε₂ of the transitions between bands has local peaks of 12 at 3.7 eV and 6.0 at 6.7 eV. It is already over 1 at 0.3 eV, the lowest energy that is looked at, so no onset is given. A clear window, in which it stays under 1 just above the plasmon, is looked for only where the plasmon lies under 5 eV.", "At 633 nm, by axis, ε is −3.2 + 10i across c and 2.6 + 10i along c. Depending on the polarisation, it reflects 50% across c and 38% along c, a contrast of 12 points.", "Between 0.5 and 5 eV, a small sphere of it in water absorbs with its most prominent peak at 4.88 eV, where its cross-section for each volume is 83 μm² per μm³ and ε is −1.5 + 4.3i for the polarisation that absorbs most. The sphere's plasmon needs ε₁ near −3.5 and a small ε₂.", "From 1.09 eV to 2.31 eV, ε₁ is negative for one polarisation and positive for another, and that is the widest of several such stretches. But to count as hyperbolic it has to be larger in size than ε₂ in both, and no such range is 0.05 eV wide. Within that stretch it comes nearest at 1.41 eV, where ε is −10 + 24i across c and 4.7 + 11i along c."]}, "run_times": {"this_property": ["r²SCAN single point with independent-particle optics (7 atoms, 432 k-points, 57 empty bands, k·p interpolation between the k-points): 17 s on 16 vCPUs (Intel Xeon)."]}}